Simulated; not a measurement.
{"formula": "Ba2SrBiO6", "space_group": "R-3", "property": "orbital make-up of the electronic states", "method": {"name": "r²SCAN, with Löwdin's projections of the states", "program": "our DFT code", "known_error": "In our tests on 61 crystals, our DFT code and VASP agreed within 0.05 eV on a centre and 1 point on a share nine times in ten, but another choice of orbitals often changes a share by 10 to 60% of itself, and typically moves a centre by 0.1 eV, or by 0.3 for an early metal's d and 0.7 for a metal's p."}, "notes": ["Our DFT code projects the states on free atoms' orbitals, made orthogonal by Löwdin's method, and our own script averages over energy, so counts and shares are approximate.", "A shell's centre is the mean energy of the middle 80% of its filled states, over all its element's atoms, and its marks are the means around their 10% and 90% points. Its count includes its share of the bonds, so a formally empty shell has one too.", "What a shell has below the lowest energy that is counted, as in the 2s bands of N, O and F, is left out, so its count can be short.", "Energies are from the Fermi level, and states are counted down to −12 eV, or −17 for Ba 5p and Bi 6s. A shell may have gaps between its marks, so its centre is a mean and needn't be a level. Weight in a distant band can pull a mark far out, and the centre too.", "Densities of states are of both spins, and are converged to about 5%, except beside narrow peaks and in dips. Those at the Fermi level are averaged over about 0.1 eV, so beside a steep edge they take in its tail.", "The rest of the states lies in shells that aren't named, such as most elements' outer s, or in no orbital, as between the atoms. Most metals' empty p shells aren't projected on, so their neighbours' counts and shares take in part of that weight.", "The empty d shells of Ba and Sr are projected on for the shares, and not for the counts.", "The d shells of Ba and Sr are wide enough to take in part of the neighbours' states, so their weight at the Fermi level can be too high.", "These states are calculated without spin–orbit coupling, which would split Ba 5p and Bi 6p.", "The remaining notes are on the crystal's structure and ground state.", "r²SCAN can give a metal moments that are too large, or that the real one lacks, and can choose the wrong order."], "caution": "The crystal's structure or ground state is in some doubt; see the notes after the results.", "values": {"filled_shells": {"Ba 5p": {"electrons_per_atom": 5.9, "centre_eV": -10.48, "lower_mark_eV": -10.6, "upper_mark_eV": -10.2}, "Bi 6s": {"electrons_per_atom": 0.9, "centre_eV": -7.74, "lower_mark_eV": -8.7, "upper_mark_eV": -7.6}, "Bi 6p": {"electrons_per_atom": 1.1, "centre_eV": -3.17, "lower_mark_eV": -3.5, "upper_mark_eV": -2.8}, "O 2p": {"electrons_per_atom": 5.1, "centre_eV": -1.19, "lower_mark_eV": -3.4, "upper_mark_eV": -0.3}}, "states_at_the_fermi_level_per_eV_per_atom": 0.58, "mean_states_per_eV_per_atom_in_ranges_from_the_fermi_level": {"−1.5 to 0 eV": 1.53, "−0.3 to 0 eV": 0.89, "0 to 0.3 eV": 0.34, "0 to 1.5 eV": 0.068}, "shares_at_the_fermi_level_percent": {"O 2p": 94, "Ba 5d": 2, "Sr 4d": 1, "the rest": 3}, "states_at_the_fermi_level_per_eV_per_atom_of_its_element": {"Ba 5d": 0.065, "Sr 4d": 0.036, "Bi 6s": 0.001, "Bi 6p": 0.006, "O 2p": 0.91}}, "structure": {"cell": {"a": 6.323, "c": 14.965}, "sites": [["Ba", "6c", 0, 0, 0.2556], ["Sr", "3a", 0, 0, 0], ["Bi", "3b", 0, 0, 0.5], ["O", "18f", 0.0326, 0.44, 0.2472]], "relaxed_in": "r²SCAN", "starting_structure": "a calculated one from the Alexandria database"}, "ground_state": {"method": "r²SCAN", "program": "our DFT code", "energy_above_hull_meV_per_atom": 67, "magnetic_order": "ferromagnetic"}, "notes_on_the_results": {"notes": ["Within 1.5 eV of the Fermi level the density of states, per eV and atom and averaged over about 0.1 eV, is highest (2.12) at −0.60 eV. It stays above half of that from −1.38 to −0.23 eV. Within 1.5 eV of the Fermi level it is lowest (0.000) at the upper end of that range.", "The remaining notes are on the crystal's structure and ground state.", "The crystal's carriers and moments are those of holes in its anions' p bands. A functional without exact exchange spreads such holes too far, and so can a hybrid on the same symmetric structure. A real crystal would probably trap them, on single anions or in bonds between two, and not be a magnetic metal."]}, "run_times": {"this_property": ["Our DFT code, r²SCAN single point with density of states, 2 runs (10 atoms, 7×7×7 k-mesh, 13×13×13 k-mesh for the density of states, spin-polarised): 56 to 57 s each on 16 vCPUs (AMD EPYC).", "Of these, the runs added for the analysis of the shells (methods run: r²SCAN) used 15 vCPU-minutes.", "Of these, the runs added for the analysis of the Fermi level (methods run: r²SCAN) used 15 vCPU-minutes.", "A calculation may also rest on runs that weren't added for it."]}}